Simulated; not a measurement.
{"formula": "La8MgHf4O20", "space_group": "Pm", "property": "band gap", "method": {"name": "HSE06, without phonons or spin–orbit coupling, but for the values that name the coupling", "program": "dft", "known_error": "In our tests on 150 semiconductors to which it gave 1 to 4 eV, HSE06 missed the measured gap by 0.3 eV on average, and was up to about 1 eV too narrow in ionic ones."}, "notes": ["The change that spin–orbit coupling makes to the gap is from HSE06 made self-consistent with it.", "Coordinates of k are in the reciprocal axes of the conventional cell."], "caution": "The crystal's structure or ground state is in some doubt; see the notes after the results.", "values": {"band_gap_eV": 1.51, "gap_type": "direct", "valence_top_at": "zone-boundary point k = (0.5, 0.5, 0)", "conduction_bottom_at": "zone-boundary point k = (0.5, 0.5, 0)", "least_direct_gap_eV": 1.51, "band_gap_with_spin_orbit_eV": 1.5, "least_direct_gap_with_spin_orbit_eV": 1.5}, "structure": {"cell": {"a": 11.243, "b": 3.935, "c": 11.992, "beta": 91.1}, "sites": [["La", "1a", 0, 0, 0], ["La", "1a", 0.0176, 0, 0.3407], ["La", "1a", 0.491, 0, 0.6284], ["La", "1a", 0.5196, 0, 0.288], ["La", "1b", 0.2413, 0.5, 0.7857], ["La", "1b", 0.258, 0.5, 0.1319], ["La", "1b", 0.7375, 0.5, 0.8166], ["La", "1b", 0.7496, 0.5, 0.4883], ["Mg", "1a", 0.7103, 0, 0.03], ["Hf", "1a", 0.4502, 0, 0.9569], ["Hf", "1a", 0.95, 0, 0.6758], ["Hf", "1b", 0.3066, 0.5, 0.4457], ["Hf", "1b", 0.7876, 0.5, 0.193], ["O", "1a", 0.116, 0, 0.7222], ["O", "1a", 0.1227, 0, 0.1624], ["O", "1a", 0.3647, 0, 0.8048], ["O", "1a", 0.3606, 0, 0.4527], ["O", "1a", 0.3798, 0, 0.112], ["O", "1a", 0.6158, 0, 0.8872], ["O", "1a", 0.6235, 0, 0.4732], ["O", "1a", 0.8564, 0, 0.1662], ["O", "1a", 0.8666, 0, 0.8272], ["O", "1a", 0.8992, 0, 0.5129], ["O", "1b", 0.1103, 0.5, 0.9628], ["O", "1b", 0.1421, 0.5, 0.3966], ["O", "1b", 0.351, 0.5, 0.6127], ["O", "1b", 0.3898, 0.5, 0.9559], ["O", "1b", 0.3898, 0.5, 0.298], ["O", "1b", 0.6186, 0.5, 0.6585], ["O", "1b", 0.6545, 0.5, 0.2971], ["O", "1b", 0.8033, 0.5, 0.0158], ["O", "1b", 0.8921, 0.5, 0.6733], ["O", "1b", 0.897, 0.5, 0.3251]], "relaxed_in": "r²SCAN", "starting_structure": "a calculated one from the Materials Project"}, "ground_state": {"method": "r²SCAN", "program": "dft", "energy_above_hull_meV_per_atom": 76, "band_gap_eV": 1.12, "band_gap_with_spin_orbit_eV": 1.11, "magnetic_order": "none"}, "notes_on_the_results": {"notes": ["The conduction bands are as low at the zone-boundary point k = (0, 0.5, 0), to within 0.01 eV.", "The remaining notes are on the crystal's structure and ground state.", "Learned potentials relaxed some other structures of this formula and put them higher, and DFT didn't calculate them, so one may still be lower."]}, "run_times": {"this_property": ["HSE06 single point with band energies (33 atoms, 36 k-points, bands at 6 k-points): 81 s on 32 vCPUs (Intel Xeon).", "HSE06 single point with band energies (33 atoms, 6 k-points, bands at 3 k-points): 2.6 min on 16 vCPUs (Intel Xeon).", "HSE06+SOC single point with band energies (33 atoms, 6 k-points, bands at 3 k-points): 4.8 min on 32 vCPUs (Intel Xeon).", "Together these used 4.0 vCPU-hours."]}}